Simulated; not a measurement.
{"formula": "Pb2PuI6", "space_group": "C2/m", "property": "relaxed structure and formation energy", "method": {"name": "r²SCAN+rVV10", "program": "dft", "known_error": "On compounds of Pa to Cm in our tests, with or without rVV10, it missed over 50 measured formation enthalpies by 0.07 to 0.08 eV per atom and 147 volumes by 2.2% on average."}, "notes": ["The values with spin–orbit coupling rest on a further run, with no atom moved and the spins started along c. All the others leave it out. With Pa to Cm we haven't tested the coupling's effect on the formation energy against measurement, and it can differ much between functionals and between programs.", "The hull is built from a list of measured and predicted phases of these elements, in the same method. Most of those were relaxed by a learned potential and then loosely by DFT, which in a few left the potential's cell as it was.", "In our tests the cohesive energies of Th to Cm missed by up to 1 eV per atom.", "Without spin–orbit coupling, which lowers free atoms of Tl, Pb, Bi and Po, the cohesive energy is too high.", "The density takes Pu's mass number as 244.", "A label such as I1 counts that element's sites, in the structure's order.", "The formation energy is relative to fcc Pb, distorted δ-Pu (not its usual form, antiferromagnetic in r²SCAN+rVV10, unlike the real metal) and solid I₂.", "Our list of phases has no other structure of this formula, so none was compared.", "A partly filled 5f shell has several states in r²SCAN, and a calculation can end in one that is up to 0.1 eV per atom above the lowest, with another gap and another ranking of the magnetic orders. In our tests, r²SCAN's volumes for metals with moments on plutonium ran from 6% too small to 10% too large.", "The moments on plutonium are the spins alone, without the orbital moment, which opposes the spin and is usually as large or larger. The real moments on plutonium, and their order, may be quite different, and in many such metals they vanish. With five 5f electrons plutonium's real moment is about 1 μB at most, and with six it is zero, so a larger spin here doesn't mean a larger real moment.", "Plutonium has no stable isotope, so this crystal is radioactive.", "Without a U, r²SCAN+rVV10 can turn an insulating oxide or halide with moments into a metal.", "r²SCAN+rVV10 can give a metal moments that are too large, or that the real one lacks, and can choose the wrong order."], "caution": "Some of these results are doubtful; see the notes after them.", "values": {"formation_energy_eV_per_atom": -0.94, "energy_above_hull_meV_per_atom": 55, "cohesive_energy_eV_per_atom": 3.01, "band_gap_eV": 0.0, "states_at_fermi_level_per_eV_per_atom": 0.09, "unenhanced_sommerfeld_coefficient_mJ_per_K2_per_mol_of_atoms": 0.2, "density_g_per_cm3": 6.17, "volume_Å3_per_atom": 42.44, "magnetic_order": "ferromagnetic", "kind_of_order_is_decided_in_this_method": false, "net_moment_μB_per_formula_unit": 6.0, "formation_energy_with_spin_orbit_eV_per_atom": -0.853, "band_gap_with_spin_orbit_eV": 0.0, "states_at_fermi_level_with_spin_orbit_per_eV_per_atom": 0.57, "dimensions_of_bonding": 2, "is_polar": false, "nearest_neighbours_Å": {"Pu–I": 3.21, "Pb–I": 3.24}, "neighbours": {"Pb": "6 I at 3.24 Å [PbI₆ octahedron]", "Pu": "6 I at 3.21 Å [PuI₆ octahedron]", "I1": "1 Pu at 3.21 Å and 2 Pb at 3.24 Å", "I2": "3 Pb at 3.24 Å", "I3": "2 Pu at 3.21 Å and 1 Pb at 3.24 Å"}, "lowest_mixture_of_other_formulas": [{"formula": "PbI2", "space_group": "P6_3mc", "share_of_atoms": 0.5, "formation_energy_eV_per_atom": -0.732, "structure_is_from": "the Materials Project"}, {"formula": "PuI3", "space_group": "Cmcm", "share_of_atoms": 0.444, "formation_energy_eV_per_atom": -1.414, "structure_is_from": "the Materials Project"}, {"formula": "Pb", "share_of_atoms": 0.056}], "energy_above_that_mixture_meV_per_atom": 55}, "structure": {"cell": {"a": 16.104, "b": 4.576, "c": 10.582, "beta": 101.54}, "sites": [["Pb", "4i", 0.3331, 0, 0.6669], ["Pu", "2a", 0, 0, 0], ["I", "4i", 0.0223, 0, 0.3087], ["I", "4i", 0.3113, 0, 0.356], ["I", "4i", 0.358, 0, 0.9784]], "relaxed_in": "r²SCAN+rVV10", "before_relaxation": {"source": "a calculated one from the Alexandria database", "space_group": "C2/m", "cell": {"a": 16.881, "b": 4.618, "c": 11.043, "beta": 104.69}, "sites": [["Pb", "4i", 0.3352, 0, 0.669], ["Pu", "2a", 0, 0, 0], ["I", "4i", 0.0234, 0, 0.2976], ["I", "4i", 0.3059, 0, 0.3645], ["I", "4i", 0.3651, 0, 0.9759]]}}, "notes_on_the_results": {"notes": ["DFT reaches this structure both by itself and after a learned potential has taken the relaxation's first steps. No distortion of lower symmetry was looked for, except any that an order of spins or orbitals brings, so the crystal may be unstable against one.", "The states at the Fermi level are averaged over about 0.1 eV. Its bands overlap so little that this average may be what gives it most of them, so they and the Sommerfeld coefficient are only rough.", "Through its 6 I, Pb shares edges with 4 Pb and 2 Pu. Through its 6 I, Pu shares edges with 4 Pb and 2 Pu.", "The strongest bonds, judged by their lengths, form layers, and the shortest contact between those is I–I at 4.21 Å.", "The magnetic order is undecided, since the lowest states are too close to rank with confidence.", "The magnetic order is in doubt, since the runs that ranked the orders may have filled the orbitals differently.", "Any gap is under 0.05 eV, as the valence and conduction bands touch or nearly do. DFT can miss strong correlation in the 5f bands of plutonium, so the real states at the Fermi level may be quite different.", "With spin–orbit coupling it has no gap, as the valence and conduction bands, of both spins together, overlap by at least 0.15 eV. Spin–orbit coupling's change in the states at the Fermi level is so large that it may come from a sharp peak in the density of states, and is then unreliable."]}, "run_times": {"relaxation_and_ground_state": ["The learned potential PET-OMat, first guess at the structure, which DFT may not use (9 atoms): 9 s on 4 vCPUs (AMD EPYC).", "r²SCAN+rVV10 single point, 2 runs (9 atoms, 25 k-points, spin-polarised): 5.4 to 9.0 min each on 4 vCPUs (Intel Xeon).", "r²SCAN+rVV10 single point, 11 runs (spin-polarised): from 35 s (9 atoms, 80 k-points, light settings) to 71 min (36 atoms, 24 k-points) on 16 vCPUs (Intel Xeon), summing to 1.7 h.", "r²SCAN+rVV10 single point, 2 runs (36 atoms, spin-polarised, light settings): 35 min (24 k-points) and 84 min (48 k-points) on 32 vCPUs (Intel Xeon).", "r²SCAN+rVV10 relaxation, 5 runs (spin-polarised): from 2.9 min (9 atoms, 36 k-points, 5 steps) to 19 min (18 atoms, 144 k-points, 2 steps) on 16 vCPUs (Intel Xeon), summing to 51 min.", "r²SCAN+rVV10 relaxation, 2 runs (36 atoms, spin-polarised): 28 min (24 k-points, 2 steps) and 71 min (21 k-points, 5 steps) on 32 vCPUs (Intel Xeon).", "r²SCAN+rVV10 relaxation, with its SCF unconverged, 3 runs (spin-polarised): from 4.9 min (9 atoms, 120 k-points) to 19 min (36 atoms, 24 k-points) on 16 vCPUs (Intel Xeon), summing to 38 min.", "r²SCAN+rVV10 single point, with its SCF unconverged (36 atoms, 48 k-points, spin-polarised, light settings): 64 min on 16 vCPUs (Intel Xeon).", "r²SCAN+rVV10 single point with band energies, 4 runs (9 atoms, 240 k-points, spin-polarised): from 9.9 min (bands at 5 k-points) to 16 min (bands at 185 k-points) on 16 vCPUs (Intel Xeon), summing to 50 min.", "r²SCAN+rVV10 single point with density of states (9 atoms, 60 k-points, 480-point k-mesh for the density of states, spin-polarised): 5.2 min on 16 vCPUs (Intel Xeon).", "r²SCAN+rVV10+SOC single point with density of states (9 atoms, 60 k-points, 480-point k-mesh for the density of states): 11 min on 16 vCPUs (Intel Xeon).", "r²SCAN+rVV10+SOC single point with band energies (9 atoms, 60 k-points, bands at 13 k-points): 11 min on 16 vCPUs (Intel Xeon).", "Together these used 205 vCPU-hours."]}}